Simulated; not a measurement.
{"material": "amorphous Ag₁₇Se₈₃", "family": "selector and phase-change alloys", "design": {"base": "Se", "second": "Ag", "second_percent": 17, "third": null, "third_percent": 0, "fourth": null, "fourth_percent": 0}, "nominal_atomic_percent": {"Ag": 17.0, "Se": 83.0}, "method": "One cell of this glass, which learned potentials quenched from the melt and DFT then relaxed. One cell's values scatter about the glass's. The melts were cooled under a load, which was chosen to bring six trial glasses near their measured densities. So fast a quench leaves more disorder than a real glass has, and the composition may really crystallise or unmix. VASP then calculated the cells in r²SCAN+rVV10 at one k-point, without spin. A cell counts as relaxed if no force is over 0.15 eV/Å. A learned potential proposes how the ions follow a strain or a field, and directions in which it slides are pinned. That can leave one cell's modulus a fifth too high. The moduli are Voigt's averages, an upper bound. Neighbours are counted within 0.4 Å of the sum of their covalent radii but not across four-membered rings, and their means are over the atoms. The mean bond length averages each kind of bond's median. The formation energy is from the elements' crystals and molecules, whose runs had their own cutoff and k-meshes, with no correction. The electrons' responses are plain r²SCAN's. The spectrum is of independent electrons on a finer mesh, with the empty bands raised by HSE06's shift. Tauc's line is fitted where α is 100,000 to 400,000 per cm. The index is at 1550 nm, from that spectrum alone. The index leaves out the defects' absorption, below the Tauc gap or under 0.25 eV in r²SCAN. A nearly gapless cell's index can be a fifth from the others'.", "check_against_measurements": {"summary": "Against measurements on chalcogenide films and glasses, this method's mean error, and its root-mean-square error in a change, were: density 3% low and 4% (32 cases, and 1 with no value); Young's modulus 14% low and 20% (32 cases); index 7% high and 11% (18 cases); dielectric constant κ 4% high and 24% (8 cases, and 2 with no value); Tauc gap 22% low and 29% (27 cases). Over amorphous materials of all sorts, they were 1% high and 2% for 50 bond lengths, and 1% high and 13% for 53 coordination numbers. Between like materials the Tauc gap did no better than predicting no change. There were too few cases to judge dielectric constant κ. No formation energy or thermal conductivity was compared.", "properties": {"density": {"bar": "met", "least_change_taken_as_resolved": "10%"}, "Young's modulus": {"bar": "missed, with an error in a change of 20%, against a bar of 13% and 44% for predicting no change", "least_change_taken_as_resolved": "22%"}, "refractive index": {"bar": "missed, with an error in a change of 11%, against a bar of 3.5% and 22% for predicting no change", "least_change_taken_as_resolved": "13%"}, "mean bond length": {"bar": "missed, with an error in a change of 2.7% among films, against a bar of 2% and 22% for predicting no change", "least_change_taken_as_resolved": "4%"}, "mean coordination number": {"bar": "missed, with an error in a change of 13% (15% among films), against a bar of 10% and 69% for predicting no change", "least_change_taken_as_resolved": "17%"}}, "failed": {"Tauc gap, between like materials": "an error in a change of 29%, against a bar of 9% and 24% for predicting no change"}}, "atoms_in_the_cell": {"Ag": 16, "Se": 81}, "density_g_per_cm3": 5.231, "youngs_modulus_gpa": 21.574, "mean_coordination": 3.01, "mean_bond_length_angstrom": 2.543, "formation_energy_ev_per_atom": 0.077, "bulk_modulus_gpa": 19.29, "shear_modulus_gpa": 8.212, "failures": [], "structure_from_the_learned_potential": {"cubic_cell_side_angstrom": 13.598, "positions_angstrom": {"Ag": [[8.856, 12.632, 0.586], [1.199, 1.955, 4.013], [7.331, 0.278, 2.885], [9.623, 4.596, 1.665], [8.894, 11.984, 8.858], [3.655, 5.22, 13.176], [1.87, 4.771, 2.142], [8.004, 5.021, 6.962], [3.407, 6.89, 10.807], [0.553, 2.191, 8.287], [1.881, 10.463, 0.737], [9.177, 0.294, 6.721], [4.845, 10.372, 4.507], [2.528, 2.586, 10.302], [7.356, 7.956, 6.322], [12.054, 0.833, 3.668]], "Se": [[1.115, 8.725, 8.658], [0.607, 12.897, 3.48], [11.237, 3.068, 5.203], [2.666, 4.962, 9.248], [6.247, 5.929, 8.73], [3.613, 10.771, 7.258], [10.815, 0.695, 1.216], [7.451, 10.598, 5.172], [4.643, 4.286, 8.106], [0.324, 6.578, 13.072], [2.386, 2.14, 0.41], [5.635, 1.123, 4.739], [1.683, 3.315, 6.209], [11.166, 7.356, 6.655], [0.621, 9.906, 4.426], [7.776, 8.28, 1.998], [11.18, 9.636, 5.911], [11.766, 4.532, 3.384], [4.032, 12.963, 4.249], [8.135, 2.409, 1.522], [10.88, 3.034, 12.157], [6.221, 12.798, 0.701], [6.896, 13.355, 10.499], [11.33, 10.604, 8.075], [9.692, 9.074, 11.975], [7.116, 2.308, 13.056], [7.169, 12.223, 6.799], [10.026, 5.004, 8.985], [10.725, 12.564, 10.681], [8.594, 0.7, 11.848], [8.639, 8.478, 8.507], [13.3, 5.673, 10.289], [10.621, 12.497, 4.899], [4.297, 9.549, 0.198], [13.455, 7.778, 3.716], [13.438, 11.655, 8.013], [8.907, 11.83, 3.473], [13.313, 2.979, 12.173], [3.993, 2.809, 12.497], [12.865, 0.09, 6.924], [2.42, 9.386, 10.631], [4.4, 4.552, 3.5], [10.41, 5.166, 12.856], [5.732, 10.673, 1.603], [3.541, 7.552, 6.52], [9.442, 6.505, 5.338], [5.224, 7.733, 4.865], [1.586, 6.369, 4.38], [12.672, 13.327, 0.164], [11.182, 7.183, 1.326], [7.77, 5.997, 2.971], [12.29, 4.447, 8.519], [2.586, 9.884, 3.164], [9.334, 2.932, 9.881], [0.414, 5.297, 6.163], [7.375, 3.658, 4.817], [10.002, 8.847, 2.445], [10.604, 11.171, 12.615], [5.593, 6.827, 12.245], [13.363, 3.251, 2.161], [7.413, 9.46, 11.881], [12.668, 8.512, 13.312], [2.362, 13.25, 13.515], [0.742, 10.275, 11.958], [0.193, 1.26, 10.703], [2.265, 6.989, 0.756], [2.873, 13.41, 9.862], [7.705, 2.291, 8.058], [6.945, 5.413, 10.971], [9.118, 2.106, 4.557], [11.133, 1.083, 8.196], [12.807, 7.902, 9.601], [4.054, 13.013, 12.033], [13.193, 11.6, 1.672], [4.596, 8.767, 8.231], [5.931, 1.764, 9.482], [7.181, 9.968, 9.566], [4.541, 12.625, 8.346], [2.313, 0.046, 5.678], [4.229, 2.251, 3.053], [5.745, 5.449, 1.775]]}}, "structure_relaxed_by_dft": {"cubic_cell_side_angstrom": 13.713, "positions_angstrom": {"Ag": [[9.01, 12.97, 0.626], [1.091, 1.974, 4.078], [7.409, 0.27, 2.881], [9.654, 4.83, 1.716], [9.121, 12.042, 8.945], [3.622, 5.211, 13.343], [1.697, 4.682, 1.972], [8.267, 4.89, 6.991], [3.491, 6.822, 10.898], [0.738, 2.148, 8.267], [2.025, 10.632, 0.796], [9.21, 0.333, 6.853], [4.91, 10.471, 4.643], [2.329, 2.988, 10.482], [6.981, 8.267, 6.706], [12.142, 0.749, 3.547]], "Se": [[1.096, 8.896, 8.784], [0.674, 13.049, 3.576], [11.281, 3.181, 5.346], [2.688, 5.174, 9.142], [6.383, 5.906, 8.875], [3.647, 10.738, 7.412], [11.148, 0.734, 1.02], [7.453, 10.765, 5.236], [4.728, 4.357, 8.168], [0.397, 6.699, 13.216], [2.591, 2.245, 0.458], [5.737, 1.091, 4.71], [1.735, 3.405, 6.192], [11.035, 7.434, 6.442], [0.857, 9.883, 4.499], [7.71, 8.21, 2.135], [11.246, 9.73, 5.844], [11.817, 4.572, 3.485], [4.046, 13.086, 4.463], [8.533, 2.402, 1.509], [10.87, 3.123, 12.126], [6.367, 12.908, 0.654], [7.024, 13.537, 10.597], [11.446, 10.693, 8.038], [9.775, 9.136, 12.202], [7.395, 2.376, 13.205], [7.3, 12.256, 7.002], [10.193, 5.01, 8.918], [10.84, 12.593, 10.836], [8.785, 0.741, 11.901], [8.592, 8.632, 8.653], [13.367, 5.781, 10.337], [10.678, 12.775, 4.985], [4.428, 9.705, 0.248], [13.627, 7.859, 3.674], [13.517, 11.781, 8.05], [9.122, 11.985, 3.462], [13.33, 3.103, 12.146], [4.05, 2.866, 12.484], [12.921, 0.134, 7.003], [2.351, 9.309, 10.819], [4.301, 4.318, 3.227], [10.481, 5.234, 13.0], [5.864, 10.829, 1.636], [3.463, 7.575, 6.509], [8.932, 6.978, 5.54], [5.158, 7.83, 4.882], [1.501, 6.256, 4.256], [13.0, 13.323, 0.122], [11.064, 7.142, 1.31], [7.707, 5.81, 3.234], [12.483, 4.42, 8.59], [2.775, 9.93, 3.19], [9.369, 3.012, 9.896], [0.357, 5.323, 6.171], [7.547, 3.598, 4.802], [9.916, 8.708, 2.623], [10.644, 11.248, 12.796], [5.567, 6.85, 12.424], [13.285, 3.207, 2.231], [7.473, 9.44, 12.124], [12.939, 8.663, 13.398], [2.566, 13.339, 0.001], [0.764, 10.38, 12.151], [0.259, 1.354, 10.75], [2.315, 7.003, 0.862], [2.778, 13.428, 9.907], [7.672, 2.303, 7.981], [6.939, 5.422, 11.147], [9.311, 2.049, 4.504], [11.213, 1.097, 8.324], [12.853, 7.978, 9.585], [4.057, 13.179, 12.033], [13.465, 11.703, 1.785], [4.682, 8.685, 8.244], [6.014, 1.733, 9.582], [7.271, 10.125, 9.834], [4.49, 12.661, 8.459], [2.402, 0.32, 5.82], [4.331, 2.035, 2.736], [5.779, 5.365, 1.735]]}}, "run_times": ["melt and quench on the learned potential PET-MAD-S 1.6 (with VASP's single points, to correct its pressure), 6 runs (97 to 104 atoms): 3,829 to 4,421 s each on 4 vCPUs (AMD EPYC).", "r²SCAN+rVV10 relaxation in VASP, 6 runs (97 to 104 atoms): 718 to 2,062 s each on 16 vCPUs (AMD EPYC, Intel Xeon).", "a step, with no result, 4 runs: 87 to 125 s each on 16 vCPUs (AMD EPYC).", "r²SCAN+rVV10 elastic constants in VASP, 6 runs (97 to 104 atoms): 900 to 1,842 s each on 16 vCPUs (AMD EPYC, Intel Xeon).", "HSE06 levels in VASP, 4 runs (97 to 104 atoms): 158 to 226 s each on 16 vCPUs (AMD EPYC).", "r²SCAN optical spectrum in VASP, 4 runs (97 to 104 atoms): 532 to 1,128 s each on 16 vCPUs (AMD EPYC)."]}